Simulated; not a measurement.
{"formula": "PbS", "space_group": "Fm-3m", "property": "the optical frequencies, with the atoms that move in each", "method": {"name": "lattice dynamics at Γ, starting from the crystal as relaxed in r²SCAN+D4", "program": "our DFT code", "run_in": "r²SCAN+D4", "as_run": ["Our DFT code calculated the vibrations at Γ from displacements in r²SCAN+D4, for the relaxed crystal."], "in_general": "The harmonic frequencies at the zone centre of the primitive cell are calculated in the ground state's own method and magnetic order, for a metal or an insulator. They leave out the longitudinal shift, anharmonicity and the rest of the zone, so they can't show that a crystal is stable. Against 15 or more crystals' measurements, r²SCAN's and HSE06's highest frequency was typically 2 or 3% off, more if soft. Our DFT code gives the force constants, or VASP the forces on displaced atoms, from which our own scripts take them. The scripts impose the crystal's symmetry and the acoustic sum rule, and find the modes."}, "notes": ["Our DFT code calculated the vibrations at Γ from displacements in r²SCAN+D4, for the relaxed crystal."], "values": {"lowest_optical_vibration_at_Γ_in_cm⁻¹": 52, "highest_vibration_at_Γ_without_the_longitudinal_shift_in_cm⁻¹": 52}, "structure": {"cell": {"a": 5.951}, "sites": [["Pb", "4a", 0, 0, 0], ["S", "4b", 0.5, 0.5, 0.5]], "relaxed_in": "r²SCAN+D4", "starting_structure": "a measured one from the Crystallography Open Database"}, "notes_on_the_results": {"notes": ["Optical vibrations at Γ in cm⁻¹: 52 (×3). Its kinetic energy is 87% S and 13% Pb. In a polar crystal these are the transverse frequencies.", "Each element's frequency in cm⁻¹, if one of its atoms moved in every primitive cell, all in step, with the other atoms held, as a root mean square over sites and directions: Pb 19 and S 49. The root mean square of all the frequencies at Γ, with the three acoustic ones as zero, is 37 cm⁻¹."]}, "run_times": {"this_calculation": ["Our DFT code, r²SCAN+D4 finite-difference Γ-point phonons with their ground state (2 atoms, 9×9×9 k-mesh): 5 s on 4 vCPUs (Intel Xeon).", "Our DFT code, r²SCAN+D4 finite-difference Γ-point phonons with their ground state (2 atoms, 14×14×14 k-mesh): 5 s on 16 vCPUs (Intel Xeon).", "Together these used 1.7 vCPU-minutes."]}}